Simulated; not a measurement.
{"formula": "Ce4ON3", "space_group": "Cmmm", "property": "orbital make-up of the electronic states", "method": {"name": "r²SCAN, with Löwdin's projections of the states", "program": "our DFT code", "known_error": "In our tests on 61 crystals, our DFT code and VASP agreed within 0.05 eV on a centre and 1 point on a share nine times in ten, but another choice of orbitals often changes a share by 10 to 60% of itself, and typically moves a centre by 0.1 eV, or by 0.3 for an early metal's d and 0.7 for a metal's p."}, "notes": ["Our DFT code projects the states on free atoms' orbitals, made orthogonal by Löwdin's method, and our own script averages over energy, so counts and shares are approximate.", "A shell's centre is the mean energy of the middle 80% of its filled states, over all its element's atoms, and its marks are the means around their 10% and 90% points. Its count includes its share of the bonds, so a formally empty shell has one too.", "What a shell has below the lowest energy that is counted, as in the 2s bands of N, O and F, is left out, so its count can be short.", "Energies are from the Fermi level, and states are counted down to −12 eV. A shell may have gaps between its marks, so its centre is a mean and needn't be a level. Weight in a distant band can pull a mark far out, and the centre too.", "Densities of states are of both spins, and are converged to about 5%, except beside narrow peaks and in dips. Those at the Fermi level are averaged over about 0.1 eV, so beside a steep edge they take in its tail.", "The rest of the states lies in shells that aren't named, such as most elements' outer s, or in no orbital, as between the atoms. Most metals' empty p shells aren't projected on, so their neighbours' counts and shares take in part of that weight.", "The d shell of Ce is wide enough to take in part of the neighbours' states, so its weight in the filled states and at the Fermi level can be too high.", "These states are calculated without spin–orbit coupling, which would split Ce 4f.", "The remaining notes are on the crystal's structure and ground state.", "r²SCAN leaves the 4f electron of trivalent Ce at the Fermi level, which can make an insulator a metal. A partly filled 4f shell has several states in r²SCAN, and a calculation can end in one that is up to 0.1 eV per atom above the lowest.", "r²SCAN can give a metal moments that are too large, or that the real one lacks, and can choose the wrong order."], "values": {"filled_shells": {"Ce 5d": {"electrons_per_atom": 1.6, "centre_eV": -2.82, "lower_mark_eV": -5.1, "upper_mark_eV": -0.4}, "Ce 4f": {"electrons_per_atom": 1.1, "centre_eV": -0.77, "lower_mark_eV": -3.2, "upper_mark_eV": -0.1}, "O 2p": {"electrons_per_atom": 4.7, "centre_eV": -5.15, "lower_mark_eV": -5.4, "upper_mark_eV": -3.9}, "N 2p": {"electrons_per_atom": 3.9, "centre_eV": -2.99, "lower_mark_eV": -3.9, "upper_mark_eV": -2.1}}, "states_at_the_fermi_level_per_eV_per_atom": 0.53, "mean_states_per_eV_per_atom_in_ranges_from_the_fermi_level": {"−1.5 to 0 eV": 0.42, "−0.3 to 0 eV": 1.04, "0 to 0.3 eV": 0.58, "0 to 1.5 eV": 2.98}, "shares_at_the_fermi_level_percent": {"Ce 4f": 72, "Ce 5d": 25, "N 2p": 2, "the rest": 1}, "states_at_the_fermi_level_per_eV_per_atom_of_its_element": {"Ce 5d": 0.26, "Ce 4f": 0.76, "O 2p": 0.016, "N 2p": 0.026}}, "structure": {"cell": {"a": 7.179, "b": 10.13, "c": 3.59}, "sites": [["Ce", "4g", 0.2468, 0, 0], ["Ce", "4j", 0, 0.2486, 0.5], ["O", "2c", 0.5, 0, 0.5], ["N", "2d", 0, 0, 0.5], ["N", "4e", 0.25, 0.25, 0]], "relaxed_in": "r²SCAN", "starting_structure": "a calculated one from the Alexandria database"}, "ground_state": {"method": "r²SCAN", "program": "our DFT code", "energy_above_hull_meV_per_atom": 0, "magnetic_order": "antiferromagnetic"}, "notes_on_the_results": {"notes": ["Within 1.5 eV of the Fermi level the density of states, per eV and atom and averaged over about 0.1 eV, is highest (7.15) at +1.15 eV. Within 1.5 eV of the Fermi level it is lowest (0.025) at −1.45 eV."]}, "run_times": {"this_property": ["Our DFT code, r²SCAN single point with density of states (16 atoms, 7×7×7 k-mesh, 13×13×13 k-mesh for the density of states, spin-polarised): 8.0 min on 16 vCPUs (Intel Xeon)."]}}